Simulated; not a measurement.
{"material": "amorphous In₂Si₂O₇ on GaSb", "family": "amorphous insulators on silicon, germanium and other cubic channels", "design": {"channel": "GaSb", "host": "Si", "guest": "In", "share": 0.5, "nitrogen": 0}, "what": "one cell of amorphous In₂Si₂O₇", "formula": "In22O77Si22", "method": "Quenched from the melt with the learned potential PET-MAD, which also gave the vibrations, and relaxed with its cell in r²SCAN (our DFT code). The gap with vibrations is from one snapshot, so its difference from the gap at rest is noisy. A gap is at Γ. It passes over one filled level for every 20 anions, and up to as many empty ones that are spread over fewer than ten atoms. The optical permittivity is from r²SCAN in VASP.", "check_against_measurements": {"summary": "This method failed its check, against internal photoemission from one group on 12 channels and photoemission from seven groups on silicon. Between channels, a change in the insulator's conduction edge over the channel's valence edge was 0.68 eV off (root mean square), where 0.5 was allowed and predicting no change gives 0.70. A change of insulator was 0.69 eV off for electrons, against 0.64, and 0.87 for holes, against 0.92. Without silica, both were about twice as far off as predicting no change. Against internal photoemission, the conduction edges of insulators other than silica lay 0.5 eV too low on silicon, on average, and 0.5 eV too high on germanium. Barriers for holes were 0.7 eV too high on average, and Al₂O₃'s and HfO₂'s on silicon 0.9 to 2.3 eV too high. Nine of the alloy channels weren't compared, SiGe among them. The channel's gap, which the barrier for electrons subtracts, is unchecked, as are the density, the permittivity and the bonds.", "properties": {}}, "caveats": ["By our own rule, a cell is partly crystallised if its cations' strongest Bragg peak is over half a perfect crystal's. Glassy ones have 0.15 to 0.4 of it, and some lie between.", "The hybrid's gaps of these glasses can miss those of real films by about 2 eV either way. Silica's is 9.9 eV against a measured 8.9 (Afanas'ev and Stesmans, 2000)."], "quench_ps": 13.8, "partly_crystallised": false, "density_g_cm3": 4.211, "optical_permittivity_zz": 2.957, "gap_ev": {"r2scan": 2.767, "hse06": 3.872, "dielectric_dependent_pbe0": 5.494, "dielectric_dependent_pbe0_with_vibrations": 5.251}, "cations": {"In": {"anions_around": 5.273, "median_bond_angstrom": 2.148}, "Si": {"anions_around": 4.0, "median_bond_angstrom": 1.626}}, "largest_force_left_ev_angstrom": 0.055, "structure_from_learned_potential": {"lattice_angstrom": [[12.02, 0.0, 0.0], [0.0, 12.02, 0.0], [0.0, 0.0, 12.02]], "sites_fractional": [["O", 0.0243, 0.0068, 0.179], ["In", 0.9299, 0.8674, 0.1439], ["Si", 0.413, 0.7897, 0.427], ["In", 0.941, 0.6295, 0.9927], ["Si", 0.1351, 0.4266, 0.9625], ["O", 0.2458, 0.4193, 0.0431], ["O", 0.2436, 0.653, 0.0968], ["O", 0.9851, 0.0008, 0.9017], ["O", 0.7552, 0.839, 0.4834], ["Si", 0.6628, 0.5448, 0.5747], ["O", 0.8096, 0.2186, 0.9489], ["Si", 0.1063, 0.4047, 0.5672], ["O", 0.1183, 0.9218, 0.7441], ["O", 0.9157, 0.0759, 0.3527], ["Si", 0.7884, 0.2942, 0.2071], ["In", 0.3241, 0.8961, 0.7916], ["O", 0.0462, 0.7473, 0.0831], ["In", 0.6783, 0.8481, 0.13], ["O", 0.3401, 0.9043, 0.4104], ["Si", 0.3836, 0.4033, 0.0626], ["O", 0.7014, 0.084, 0.3817], ["O", 0.2979, 0.266, 0.3348], ["O", 0.5079, 0.6111, 0.9164], ["O", 0.9336, 0.7776, 0.2965], ["O", 0.3132, 0.0518, 0.1271], ["O", 0.6397, 0.5182, 0.2775], ["Si", 0.0388, 0.0452, 0.3051], ["O", 0.4088, 0.5062, 0.1484], ["Si", 0.629, 0.4104, 0.3594], ["O", 0.9432, 0.5393, 0.1495], ["O", 0.1202, 0.1613, 0.3106], ["O", 0.3426, 0.4823, 0.374], ["Si", 0.5835, 0.9483, 0.8984], ["O", 0.9735, 0.6708, 0.5622], ["O", 0.8683, 0.5566, 0.4018], ["O", 0.1494, 0.7955, 0.5552], ["O", 0.5918, 0.5401, 0.6859], ["O", 0.1728, 0.1807, 0.0286], ["In", 0.8312, 0.6383, 0.2618], ["Si", 0.6574, 0.7658, 0.4313], ["O", 0.1101, 0.5563, 0.9308], ["O", 0.3842, 0.7929, 0.9403], ["Si", 0.3881, 0.3588, 0.4], ["In", 0.4848, 0.1188, 0.1012], ["Si", 0.0984, 0.0165, 0.8372], ["O", 0.1518, 0.3542, 0.8554], ["In", 0.006, 0.7929, 0.6964], ["In", 0.463, 0.258, 0.8618], ["Si", 0.6997, 0.2877, 0.9813], ["O", 0.7271, 0.3502, 0.1004], ["O", 0.2275, 0.1351, 0.5052], ["O", 0.5411, 0.7405, 0.0953], ["O", 0.6898, 0.0098, 0.8417], ["In", 0.3795, 0.1702, 0.6147], ["O", 0.5272, 0.206, 0.7184], ["O", 0.669, 0.7413, 0.298], ["Si", 0.7947, 0.0653, 0.2912], ["In", 0.2483, 0.5347, 0.2449], ["O", 0.8098, 0.7226, 0.1128], ["O", 0.0291, 0.3823, 0.0324], ["O", 0.4947, 0.0061, 0.2404], ["O", 0.1457, 0.6676, 0.2828], ["In", 0.5501, 0.0232, 0.3994], ["In", 0.2471, 0.6695, 0.9261], ["O", 0.8094, 0.8213, 0.7016], ["In", 0.3462, 0.9143, 0.2311], ["In", 0.2448, 0.6575, 0.6037], ["O", 0.6653, 0.3693, 0.8825], ["O", 0.3873, 0.2832, 0.1277], ["O", 0.9674, 0.7418, 0.8573], ["O", 0.5884, 0.2087, 0.9968], ["O", 0.57, 0.9716, 0.0308], ["O", 0.5044, 0.0689, 0.5487], ["Si", 0.9041, 0.5575, 0.5301], ["O", 0.213, 0.9913, 0.9192], ["Si", 0.173, 0.2589, 0.7645], ["In", 0.8332, 0.0584, 0.9381], ["O", 0.3845, 0.7128, 0.5289], ["O", 0.9811, 0.4507, 0.5591], ["O", 0.1136, 0.1417, 0.7919], ["O", 0.2041, 0.8562, 0.1754], ["O", 0.7818, 0.9482, 0.2241], ["In", 0.7956, 0.785, 0.8671], ["O", 0.6324, 0.6556, 0.5001], ["In", 0.6144, 0.0667, 0.6845], ["In", 0.0188, 0.796, 0.436], ["O", 0.4395, 0.4027, 0.9436], ["In", 0.2097, 0.9598, 0.531], ["O", 0.1929, 0.5018, 0.5962], ["In", 0.5204, 0.6226, 0.2248], ["O", 0.256, 0.7274, 0.7668], ["O", 0.757, 0.0197, 0.6118], ["O", 0.0998, 0.9573, 0.3894], ["O", 0.7816, 0.6165, 0.9054], ["Si", 0.5056, 0.7335, 0.9618], ["O", 0.784, 0.1602, 0.1929], ["O", 0.6066, 0.8096, 0.8999], ["Si", 0.0008, 0.4179, 0.1608], ["O", 0.7283, 0.3284, 0.3215], ["O", 0.9458, 0.9025, 0.5638], ["O", 0.3153, 0.999, 0.6579], ["O", 0.4881, 0.9672, 0.8066], ["Si", 0.8128, 0.9018, 0.5915], ["O", 0.9184, 0.3292, 0.216], ["O", 0.6389, 0.4423, 0.4894], ["O", 0.511, 0.344, 0.343], ["In", 0.2139, 0.2558, 0.1732], ["O", 0.7939, 0.5496, 0.6084], ["O", 0.3059, 0.2447, 0.755], ["In", 0.6436, 0.5303, 0.8459], ["O", 0.1305, 0.3365, 0.4511], ["O", 0.3808, 0.3175, 0.5242], ["O", 0.8071, 0.9012, 0.0043], ["Si", 0.1909, 0.2241, 0.4139], ["O", 0.1227, 0.4066, 0.2239], ["Si", 0.2653, 0.0878, 0.004], ["Si", 0.1549, 0.7342, 0.1644], ["O", 0.4111, 0.7353, 0.3012], ["O", 0.3822, 0.1269, 0.9485], ["O", 0.1116, 0.304, 0.6553], ["O", 0.5422, 0.8426, 0.4415]]}, "structure_after_r2scan": {"lattice_angstrom": [[11.435, -0.155, -0.4], [-0.155, 12.116, 0.041], [-0.4, 0.041, 12.471]], "sites_fractional": [["O", 0.0317, 0.0203, 0.1825], ["In", 0.9459, 0.8703, 0.1563], ["Si", 0.4039, 0.7891, 0.413], ["In", 0.9135, 0.6014, 0.0274], ["Si", 0.1183, 0.4223, 0.9625], ["O", 0.2421, 0.4261, 0.0394], ["O", 0.2375, 0.6643, 0.0706], ["O", 0.9594, 0.9981, 0.8402], ["O", 0.7698, 0.8049, 0.4973], ["Si", 0.6707, 0.5417, 0.5786], ["O", 0.8215, 0.2108, 0.983], ["Si", 0.1047, 0.4039, 0.5676], ["O", 0.1565, 0.9485, 0.748], ["O", 0.9119, 0.0835, 0.3408], ["Si", 0.7837, 0.2809, 0.2186], ["In", 0.3242, 0.8681, 0.7706], ["O", 0.0248, 0.7356, 0.0831], ["In", 0.6775, 0.8391, 0.1117], ["O", 0.3494, 0.9155, 0.394], ["Si", 0.3882, 0.4019, 0.0525], ["O", 0.709, 0.0222, 0.3921], ["O", 0.3085, 0.2839, 0.3452], ["O", 0.5195, 0.6049, 0.9132], ["O", 0.9412, 0.78, 0.3012], ["O", 0.2937, 0.0673, 0.1412], ["O", 0.6557, 0.5204, 0.2844], ["Si", 0.0414, 0.0586, 0.3046], ["O", 0.4227, 0.51, 0.1268], ["Si", 0.6555, 0.4146, 0.3661], ["O", 0.9285, 0.5095, 0.1692], ["O", 0.1291, 0.171, 0.3167], ["O", 0.3768, 0.5008, 0.3352], ["Si", 0.5796, 0.9464, 0.9093], ["O", 0.0074, 0.6747, 0.5678], ["O", 0.8691, 0.5756, 0.4148], ["O", 0.1508, 0.8308, 0.5516], ["O", 0.6049, 0.5186, 0.6852], ["O", 0.1612, 0.1996, 0.0336], ["In", 0.8238, 0.6371, 0.272], ["Si", 0.6523, 0.7512, 0.4393], ["O", 0.0732, 0.5471, 0.9375], ["O", 0.3659, 0.7702, 0.9157], ["Si", 0.4082, 0.3831, 0.3898], ["In", 0.4949, 0.123, 0.105], ["Si", 0.0973, 0.0253, 0.8351], ["O", 0.144, 0.3618, 0.8542], ["In", 0.0376, 0.8119, 0.6928], ["In", 0.4524, 0.2388, 0.8658], ["Si", 0.7092, 0.2876, 0.9929], ["O", 0.7197, 0.3408, 0.1152], ["O", 0.2484, 0.1546, 0.5121], ["O", 0.5238, 0.7344, 0.092], ["O", 0.6856, 0.0026, 0.8476], ["In", 0.4085, 0.2359, 0.6055], ["O", 0.5277, 0.1907, 0.7303], ["O", 0.6626, 0.7341, 0.3112], ["Si", 0.7809, 0.048, 0.2911], ["In", 0.2554, 0.5255, 0.205], ["O", 0.7917, 0.7038, 0.1213], ["O", 0.0136, 0.3753, 0.0336], ["O", 0.4963, 0.0159, 0.2402], ["O", 0.1511, 0.6441, 0.2554], ["In", 0.5378, 0.0186, 0.4071], ["In", 0.1819, 0.6873, 0.9064], ["O", 0.8282, 0.8055, 0.7106], ["In", 0.3443, 0.9167, 0.2188], ["In", 0.21, 0.6622, 0.5791], ["O", 0.6997, 0.3826, 0.9045], ["O", 0.3965, 0.2892, 0.1289], ["O", 0.0276, 0.7676, 0.8539], ["O", 0.5899, 0.2073, 0.9897], ["O", 0.5753, 0.9756, 0.0366], ["O", 0.4937, 0.1083, 0.5301], ["Si", 0.9147, 0.5708, 0.5371], ["O", 0.1709, 0.9988, 0.9499], ["Si", 0.1698, 0.2706, 0.7655], ["In", 0.8366, 0.0584, 0.9346], ["O", 0.3498, 0.7088, 0.4958], ["O", 0.9764, 0.4539, 0.5589], ["O", 0.1186, 0.1534, 0.8049], ["O", 0.1877, 0.8504, 0.1774], ["O", 0.7839, 0.9443, 0.2093], ["In", 0.8505, 0.7986, 0.8726], ["O", 0.6136, 0.6418, 0.5034], ["In", 0.55, 0.0279, 0.6801], ["In", 0.9961, 0.8348, 0.447], ["O", 0.4374, 0.388, 0.9385], ["In", 0.2459, 0.9763, 0.5188], ["O", 0.2027, 0.4974, 0.5938], ["In", 0.5195, 0.6224, 0.2311], ["O", 0.2171, 0.7212, 0.7409], ["O", 0.6933, 0.9641, 0.617], ["O", 0.1013, 0.9759, 0.394], ["O", 0.8013, 0.6321, 0.8977], ["Si", 0.494, 0.7218, 0.9591], ["O", 0.7327, 0.1537, 0.2177], ["O", 0.5976, 0.8108, 0.9162], ["Si", 0.9971, 0.3936, 0.1615], ["O", 0.7578, 0.3358, 0.3313], ["O", 0.9342, 0.9209, 0.5793], ["O", 0.3804, 0.9401, 0.6328], ["O", 0.467, 0.9713, 0.8291], ["Si", 0.7986, 0.8836, 0.6058], ["O", 0.9246, 0.2904, 0.2091], ["O", 0.6689, 0.4393, 0.4937], ["O", 0.5318, 0.3442, 0.3473], ["In", 0.2267, 0.2457, 0.1825], ["O", 0.8064, 0.5754, 0.6141], ["O", 0.308, 0.2624, 0.7461], ["In", 0.6533, 0.5318, 0.8444], ["O", 0.127, 0.3381, 0.4561], ["O", 0.4016, 0.3745, 0.5166], ["O", 0.8334, 0.8976, 0.008], ["Si", 0.1999, 0.2374, 0.4183], ["O", 0.1301, 0.3912, 0.2194], ["Si", 0.2426, 0.0962, 0.0168], ["Si", 0.1528, 0.7241, 0.1518], ["O", 0.4083, 0.7474, 0.2884], ["O", 0.3669, 0.1229, 0.9635], ["O", 0.1014, 0.3048, 0.6549], ["O", 0.5406, 0.834, 0.4505]]}, "run_times": ["r²SCAN and HSE06 on the channel's crystal in our DFT code (8 atoms): 64 s on 16 vCPUs (AMD EPYC).", "melt, quench and vibrations of the glass with PET-MAD, 6 runs (121 atoms): 1,505 to 3,036 s each on 4 vCPUs (AMD EPYC, Intel Xeon).", "r²SCAN relaxation of the glass in our DFT code, 6 runs (121 atoms): 483 to 802 s each on 16 vCPUs (AMD EPYC, Intel Xeon).", "levels of the glass in our DFT code, once with HSE06 and twice with dielectric-dependent PBE0, 6 runs (121 atoms): 249 to 633 s each on 16 vCPUs (AMD EPYC, Intel Xeon).", "melt and quench of the insulator on the channel with PET-MAD, 10 runs (276 atoms): 669 to 1,914 s each on 16 vCPUs (AMD EPYC, Intel Xeon).", "r²SCAN relaxation of the stack in our DFT code, 10 runs (276 atoms): 491 to 1,558 s each on 16 vCPUs (AMD EPYC, Intel Xeon)."]}